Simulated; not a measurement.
{"formula": "ICl", "space_group": "P2_1/c", "property": "relaxed structure and ground state", "method": {"name": "revPBE", "program": "dft", "in_general": "The crystal is relaxed with density functional theory in a plane-wave PAW code, using revPBE, a GGA functional, with spin. DFT starts from a learned potential's guess (PET-MAD or PET-OMat) where that lies near the starting structure, and from the starting structure too where the guess goes far. A few collinear magnetic orders are tried wherever a moment survives, and the relaxation keeps the starting symmetry unless such an order lowers it. All this is at 0 K, for perfectly ordered crystals, without zero-point energy, spin–orbit coupling, a Hubbard U or long-range dispersion forces."}, "caution": "Some of these results are doubtful; see the notes after them.", "values": {"volume_Å3_per_atom": 72.56, "density_g_per_cm3": 1.86, "formation_energy_eV_per_atom": -0.171, "band_gap_eV": 2.04, "least_direct_gap_eV": 2.04, "magnetic_order": "none"}, "structure": {"cell": {"a": 14.148, "b": 7.143, "c": 12.063, "beta": 107.75}, "sites": [["I", "4e", 0.2077, 0.1296, 0.105], ["I", "4e", 0.2792, 0.4817, 0.8506], ["Cl", "4e", 0.1434, 0.2785, 0.3869], ["Cl", "4e", 0.3986, 0.7882, 0.3302]], "relaxed_in": "revPBE", "starting_structure": "a measured one from the Crystallography Open Database", "before_relaxation": {"space_group": "P2_1/c", "cell": {"a": 12.357, "b": 4.38, "c": 11.9, "beta": 117.45}, "sites": [["I", "4e", 0.179, 0.134, 0.091], ["I", "4e", 0.297, 0.632, 0.861], ["Cl", "4e", 0.084, 0.152, 0.378], ["Cl", "4e", 0.462, 0.642, 0.342]]}}, "measured": ["The calculation began from the structure of COD 9008992 (Wyckoff, Crystal Structures, volume 1, 1963)."], "notes_on_the_results": {"notes": ["Relaxed ICl: space group P2_1/c, 16 atoms in the primitive cell, 72.56 Å³ per atom, 1.86 g/cm³", "Neighbours: I1 has 1 Cl at 2.59 Å and 1 I at 2.93 Å (Cl–I–I 179°). I2 has 2 Cl at 2.42 and 2.80 Å and 1 I at 2.93 Å. Cl1 has 2 I at 2.59 and 2.80 Å (106° apart). Cl2 has 1 I at 2.42 Å.", "The strongest bonds, judged by their lengths, form chains, and the shortest contact between those is I–Cl at 5.18 Å.", "DFT ends in this structure both from the starting structure and from a learned potential's guess.", "Formation energy: −0.171 eV per atom, from solid I₂ (space group Cmce) and Cl₂ molecules.", "Magnetism: no moments survive from a start with parallel spins.", "Band gap (revPBE): 2.04 eV, direct, at a point near k = (0.16, 0, 0.03). The valence bands are as high at the zone-boundary point k = (0.5, 0, 0), to within 0.01 eV. The conduction bands are as low at a point near k = (0, 0.23, 0), to within 0.01 eV. Here k is in the reciprocal axes of the conventional cell."], "on_the_method": {"caveats": ["Its layers, chains or molecules are all but unbound in this functional, so its volume probably depends on where the relaxation stopped."]}}, "run_times": {"this_calculation": ["revPBE single point, 2 runs (16 atoms, spin-polarised): 10 s (18 k-points) and 12 s (24 k-points) on 4 vCPUs (AMD EPYC).", "revPBE relaxation, 3 runs (16 atoms): from 9 s (9 k-points, 2 steps) to 88 s (18 k-points, 21 steps) on 4 vCPUs (AMD EPYC), summing to 2.4 min.", "revPBE relaxation, 3 runs (16 atoms): from 7 s (12 k-points, 2 steps) to 26 s (12 k-points, 16 steps) on 16 vCPUs (AMD EPYC), summing to 47 s.", "revPBE single point with band energies, 3 runs (16 atoms, 12 k-points): from 17 s (bands at 22 k-points) to 24 s (bands at 55 k-points) on 16 vCPUs (Intel Xeon), summing to 58 s.", "Together these used 39 vCPU-minutes."]}}